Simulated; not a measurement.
{"formula": "RuBrF3", "space_group": "Cmmm", "property": "Bader charges", "method": {"name": "r²SCAN+rVV10, with Bader's analysis of the density", "program": "our DFT code", "known_error": "In our tests on over 100 crystals, our DFT code's and VASP's mean charges of an element differed by 0.01 e in the median, and by about 0.3 e at most, in perchlorates, where our DFT code's match a calculation with all the electrons."}, "notes": ["A Bader charge is not an oxidation state: in a salt it's usually smaller, and in an alloy it also counts how the atoms share the space.", "Our own script averages the atoms' charges, and gives any maximum of the density on a bond between two like atoms of a non-metal or metalloid to those atoms.", "The remaining notes are on the crystal's structure and ground state.", "Without a U, the gap in r²SCAN+rVV10 of a compound with moments on an open d shell can be several times too narrow.", "r²SCAN+rVV10 can choose the wrong magnetic order, or give one to a crystal that really has none."], "caution": "The crystal's structure or ground state is in some doubt; see the notes after the results.", "structure": {"cell": {"a": 6.771, "b": 7.187, "c": 6.791}, "sites": [["Ru", "4k", 0, 0, 0.2686], ["Br", "4g", 0.2406, 0, 0], ["F", "4h", 0.1898, 0, 0.5], ["F", "8n", 0, 0.2581, 0.279]], "relaxed_in": "r²SCAN+rVV10", "starting_structure": "a calculated one from the Alexandria database"}, "values": {"mean_charges_e": {"Ru": 1.82, "Br": -0.11, "F": -0.57}, "mean_basin_volumes_Å3": {"Ru": 11.9, "Br": 25.8, "F": 14.8}}, "ground_state": {"method": "r²SCAN+rVV10", "program": "our DFT code", "energy_above_hull_meV_per_atom": 21, "magnetic_order": "antiferromagnetic"}, "notes_on_the_results": {"notes": ["The remaining notes are on the crystal's structure and ground state.", "The crystal's relaxation began in space group C2/m with 10 atoms in the primitive cell, and ended within 0.03 Å of the higher symmetry of space group Cmmm.", "The ground state leaves out spin–orbit coupling, which is strong on Ru, and can change or remove the moments, and with them the order and any gap."]}, "run_times": {"this_property": ["Our DFT code, r²SCAN+rVV10 single point with Bader charges (10 atoms, 256 k-points, spin-polarised): 41 s on 16 vCPUs (Intel Xeon)."]}}